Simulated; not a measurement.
{"material": "amorphous Si₉₁N₉ at 2.351 g/cm³", "nominal_atomic_percent": {"N": 9.0, "Si": 91.0}, "how_its_cells_were_made": "Learned potentials (NEPs) cooled 6 melts of about 100 atoms (starting temperature 2500 to 2900 K) at 4.5 to 320 K/ps, at the stated density. Of several coolings of each, the amorphous one of lowest energy was annealed by the learned potential PET-MAD. The amorphous ones were 5 from NEP89 and 1 from the NEP fitted to PBEsol. VASP, in r²SCAN+rVV10 without spin, then relaxed each glass's atoms at 0 K. Springs hindered gas molecules from forming while it was hot. The density is an input. So fast a quench leaves far more dangling bonds than a real film has, and the composition may really crystallise or unmix.", "cell": "Number 3 of 6. One cell's values scatter about the glass's.", "atoms_in_the_cell": {"N": 10, "Si": 93}, "structure": {"method": "A learned potential's quench, last relaxed in r²SCAN+rVV10 by our DFT code.", "cubic_cell_side_angstrom": 12.48, "positions_angstrom": {"N": [[0.71, 8.24, 11.31], [9.94, 4.95, 5.85], [6.6, 5.67, 2.32], [6.03, 5.09, 10.78], [11.08, 8.75, 4.34], [6.33, 7.39, 0.11], [3.38, 10.6, 8.27], [4.29, 11.32, 10.8], [11.26, 0.49, 5.97], [11.59, 7.0, 6.69]], "Si": [[8.51, 12.17, 0.17], [11.52, 6.44, 8.43], [11.36, 7.19, 3.51], [8.37, 5.57, 5.35], [11.5, 1.31, 11.91], [4.14, 1.35, 6.85], [10.02, 9.46, 10.13], [11.43, 5.75, 5.41], [4.73, 5.23, 5.91], [5.82, 11.53, 2.18], [11.25, 8.66, 6.13], [4.13, 1.84, 4.51], [11.95, 10.49, 9.28], [2.89, 6.49, 2.36], [4.09, 12.17, 3.63], [7.45, 4.29, 11.53], [11.97, 3.97, 8.65], [9.53, 6.86, 1.96], [9.48, 0.85, 10.89], [9.78, 7.08, 9.99], [3.26, 5.16, 7.84], [0.79, 7.02, 10.0], [2.31, 3.61, 12.06], [8.24, 9.89, 8.68], [1.42, 3.64, 7.32], [9.69, 12.14, 2.3], [7.94, 0.54, 6.92], [2.74, 10.98, 2.14], [1.11, 0.07, 1.77], [11.19, 10.18, 3.26], [2.82, 11.09, 9.87], [9.36, 5.9, 12.1], [10.73, 12.45, 9.09], [4.84, 0.43, 11.34], [7.66, 7.81, 9.47], [11.1, 2.1, 5.24], [6.35, 0.59, 0.59], [11.53, 5.17, 0.09], [0.35, 10.13, 7.07], [4.91, 2.6, 8.74], [0.56, 11.5, 3.84], [5.01, 10.98, 5.35], [3.79, 4.82, 3.75], [10.25, 1.91, 2.98], [0.99, 10.0, 10.96], [1.88, 1.31, 7.26], [1.82, 9.51, 3.67], [8.18, 2.61, 10.03], [1.44, 2.44, 1.57], [8.14, 2.91, 2.79], [9.18, 9.64, 6.57], [10.02, 12.08, 6.85], [5.2, 6.41, 11.61], [12.37, 7.71, 0.32], [5.89, 7.05, 8.29], [5.61, 7.43, 5.98], [5.34, 4.47, 2.0], [4.65, 11.58, 7.52], [3.97, 8.93, 5.07], [12.34, 11.53, 0.07], [2.59, 7.34, 8.6], [6.81, 11.74, 8.5], [11.03, 9.64, 0.97], [4.97, 9.78, 11.3], [6.76, 3.95, 6.1], [4.4, 8.19, 2.7], [3.42, 2.14, 10.58], [0.44, 3.73, 5.2], [3.68, 5.31, 0.51], [4.4, 7.88, 9.95], [11.64, 2.92, 1.24], [8.07, 8.53, 2.99], [0.55, 4.77, 10.82], [8.11, 2.77, 7.66], [7.85, 7.94, 5.29], [0.4, 12.29, 6.04], [5.4, 4.86, 9.11], [6.36, 7.34, 1.88], [2.59, 9.35, 7.27], [1.84, 0.78, 9.52], [9.01, 9.91, 12.22], [6.49, 2.22, 4.39], [0.93, 7.65, 2.47], [6.76, 2.9, 0.93], [4.48, 9.9, 1.11], [2.24, 3.12, 3.72], [8.16, 5.25, 3.01], [6.96, 12.33, 4.94], [10.16, 3.51, 6.84], [12.19, 1.72, 9.73], [7.06, 8.66, 11.6], [7.86, 10.99, 3.19], [6.4, 1.14, 9.8]]}}, "density": {"method": "It's an input.", "g_per_cm3": 2.35}, "pressure": {"method": "The static pressure at that density, in r²SCAN+rVV10 by our DFT code.", "known_error": "It was within 1.5 GPa of VASP's in 19 films. It depends on the quench, and isn't a prediction of a deposited film's stress.", "gpa": -1.5}, "thermal_conductivity": {"method": "Calculated by the harmonic theory of Allen and Feldman, in r²SCAN+rVV10 without spin, by our plane-wave PAW DFT code. That relaxed the cell's atoms again at its volume, to 0.003 eV/Å, and found its force constants by perturbation theory, at 500 eV and the k-point (¼, ¼, ¼). They were interpolated to 4×4×4 wavevectors. The long-ranged forces of the Born charges are left out in this cell, where the filled and empty levels at that k-point, which may be a defect's, lie within 0.5 eV, and the levels there are smeared by 0.05 eV. A mode's diffusivity sums its couplings to the others by the heat flux, and we gave that sum's delta function a Gaussian's standard deviation of 1.1 meV, which is four spacings of the lower half of the modes. The modes have Bose–Einstein statistics, and the structure is frozen at every temperature. Anharmonicity, the long free paths of sound waves, any electrons' heat and a film's interfaces are left out.", "known_error": "It failed its check, and can read far too low. For 17 films of silicon nitride, silicon and carbon at room temperature, it gave a median 0.7 of the measured value, and 0.4 to 1.0 for eight in ten. It told them apart no better than one constant does. Hydrogenated silicon came out at a third of the measured value, and a bulk diamond-like carbon at under a tenth. Three carbon films read 0.8 to 1.5 at room temperature, and 0.4 to 0.9 at 100 K.", "cautions": ["Some of these results are doubtful; see the notes after them."], "at_300_k_w_per_m_k": 0.773, "along_x_y_and_z_at_300_k_w_per_m_k": [0.7, 0.836, 0.784], "by_temperature_w_per_m_k": {"100 K": 0.469, "150 K": 0.614, "200 K": 0.696, "250 K": 0.744, "300 K": 0.773, "400 K": 0.806, "500 K": 0.822, "600 K": 0.832}, "notes_on_the_results": {"cautions": ["In this cell, halving or doubling the Gaussian changes the value at 300 K by 13%.", "In this cell, halving or doubling the Gaussian changes the value at 100 K by 20%."]}}, "run_times": ["r²SCAN+rVV10 relaxation, perturbation theory and Allen–Feldman sums in our DFT code (103 atoms): 1,527 s on 16 vCPUs (AMD EPYC)."]}